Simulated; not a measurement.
{"formula": "KSr2TaO5", "space_group": "Immm", "property": "elastic stiffness", "method": {"name": "r²SCAN, from the stresses under strains of about 1% with the atoms relaxed, at 0 K", "program": "our DFT code", "known_error": "In our tests of r²SCAN on semiconductors and insulators without moments, the bulk modulus was typically 6% from the measured one (167 crystals), and the shear modulus 4%, mostly too high (57)."}, "notes": ["The constants are the independent ones, in Voigt's notation, with x along a and y in the plane of a and b.", "The first three moduli are a polycrystal's, as Hill's means of Reuss's and Voigt's bounds, and they give the sound speeds and the Debye temperature. The hydrostatic bulk modulus is a single crystal's, in the limit of zero pressure. The minimum conductivity is Cahill's estimate of what vibrations alone would carry in the same solid fully disordered, at high temperature, and isn't the crystal's.", "An elastically stable crystal can still have unstable vibrations.", "The values leave out spin–orbit coupling.", "The remaining notes are on the crystal's structure and ground state.", "In a wide-gap oxide of Ti, V, Nb, Ta, Mo or W, the gap in r²SCAN is typically 0 to 15% below the measured edge of absorption, by our tests."], "structure": {"cell": {"a": 3.993, "b": 6.188, "c": 11.526}, "sites": [["K", "2a", 0, 0, 0], ["Sr", "4j", 0.5, 0, 0.2766], ["Ta", "2c", 0.5, 0.5, 0], ["O", "2d", 0.5, 0, 0.5], ["O", "8l", 0, 0.2179, 0.3721]], "relaxed_in": "r²SCAN", "starting_structure": "a calculated one from the Alexandria database"}, "values": {"bulk_modulus_GPa": 106, "shear_modulus_GPa": 51.2, "young_modulus_GPa": 132, "poisson_ratio": 0.29, "elastically_stable": true, "elastic_constants_GPa": {"C11": 235, "C12": 35.5, "C13": 70.4, "C22": 158, "C23": 72.0, "C33": 227, "C44": 53.6, "C55": 58.2, "C66": 22.6}, "density_g_per_cm3": 5.54, "hydrostatic_bulk_modulus_GPa": 103, "bulk_modulus_bounds_GPa": [103, 109], "shear_modulus_bounds_GPa": [45.9, 56.4], "universal_anisotropy_index": 1.2, "bulk_over_shear_modulus": 2.07, "young_moduli_along_x_y_z_GPa": [212, 135, 182], "linear_compressibilities_along_x_y_z_per_TPa": [2.94, 4.76, 1.98], "longitudinal_sound_speed_km_per_s": 5.61, "transverse_sound_speed_km_per_s": 3.04, "mean_sound_speed_km_per_s": 3.39, "debye_temperature_K": 402, "minimum_lattice_thermal_conductivity_W_per_m_K": 1.0}, "ground_state": {"method": "r²SCAN", "program": "our DFT code", "energy_above_hull_meV_per_atom": 4, "magnetic_order": "none"}, "repeats": [{"of": "small strains", "report": ["VASP relaxed and strained the crystal again, in r²SCAN.", "Elastic constants in GPa (atoms relaxed under strains of about 1%, x along a and y in the plane of a and b): C₁₁ = 237, C₁₂ = 35.5, C₁₃ = 70.7, C₂₂ = 158, C₂₃ = 72.7, C₃₃ = 228, C₄₄ = 53.8, C₅₅ = 58.1, C₆₆ = 22.5.", "A polycrystal, by Hill's mean: bulk modulus 106 GPa, shear modulus 51.2 GPa, Young's modulus 132 GPa, Poisson's ratio 0.29."], "run_times": {"this_calculation": ["The learned potential PET-OMat, finite-difference Hessian to precondition DFT's relaxation, 7 runs (9 atoms): 10 to 13 s each on 4 vCPUs (AMD EPYC), summing to 84 s."]}}], "run_times": {"this_property": ["Our DFT code, r²SCAN relaxation in a fixed cell for the elastic constants, 2 runs (9 atoms, 128 k-points, 4 steps): 6 to 30 s each on 16 vCPUs (Intel Xeon).", "Our DFT code, r²SCAN relaxation in a fixed cell for the elastic constants, 5 runs (9 atoms, 128 k-points): from 7 s (2 steps) to 31 s (4 steps) on 4 vCPUs, summing to 82 s.", "Together these used 15 vCPU-minutes."]}}